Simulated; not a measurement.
{"what": "the Ga 2p and O 1s XPS lines at a defect", "defect": "a vacancy of N", "place": "1.8 Å into the GaN from interface 2, GaN(1-100) under SiO₂", "stack": "SiO₂ on GaN(1-100)", "series": ["XPS lines: the N vacancy in a stack of SiO₂ on GaN(1-100), by its depth at interface 2, GaN(1-100) under SiO₂"], "model": "The clean cell has 269 atoms and is 12.7 × 10.4 Å in the plane. It repeats 13 Å of GaN and 12 Å of amorphous SiO₂, with no vacuum. In the plane the GaN has r²SCAN's lattice constant (a = 3.184 Å). The film is one small, fully bonded network of about 2.2 g/cm³, which stands in for the glass. Each face has seven Ga–O and seven N–Si bonds to the film. The cell is one of 48 networks that were annealed by switching bonds under a model of springs, with four H atoms on chosen sorts of site. The learned potential PET-MAD relaxed the lowest, and r²SCAN chose among eight for a low energy, a clean gap, a small field in the channel and a usual density. The cell was aged until 47 anneals and pushes with PET-MAD proposed nothing that r²SCAN put 0.01 eV lower. r²SCAN then relaxed its atoms and its period. A real interface has many local structures, and this is only one.", "method": "XPS binding energies by ΔSCF in VASP 6.6.1, with plane waves to 420 eV and PAW potentials, in the screened hybrid HSE06, the meta-GGA r²SCAN and the GGA PBEsol, each self-consistent. A binding energy is the total energy with one core electron taken from one atom, less the ground state's, with the atoms held. The valence electrons relax about the hole. The hole is spherical and has no spin, and the other core electrons are frozen, so there are no multiplets, spin–orbit splittings, satellites or widths. The structures were relaxed beforehand in our DFT code's HSE06. The runs have the one k-point (¼, ¼, ¼). The electron leaves the cell, and the hole's periodic images are removed by this study's own solution of Komsa and Pasquarello's model, with the layers' calculated optical permittivities. That leaves a lone hole at its nearest interface, with the thick layer on each side going on for ever, and with any layer of under 8.5 Å between them as it is. No layer has free carriers. The defect has the lowest form that a search found near its site, from starts that were built by rule or proposed by learned potentials. It's named as it was built, and its bonds show what it became. Only a few of the added and near atoms have a hole. Most near ones were picked for a bond to an added atom or for the largest change of their potential in our DFT code, so they aren't typical. Each charge has the spin that a search for lower electronic states found in our DFT code, and keeps it with the hole. Of the charges that stayed at the defect, those given are up to three that HSE06 has lowest as the Fermi level crosses the gap of GaN, with the one at its top, and the neutral one of a bare O vacancy. None under −4 was tried, and those over +4 only for some impurities and added protons. The defect's own images are removed by that model too, with static permittivities, and its cell is lined up with the clean stack at the far atoms. The PAW files are Ga_d, H, N, O and Si_GW. VASP's warning from BRMIX comes once, as a charged cell's run starts from neutral atoms' densities, and is harmless there. Where mixing didn't settle, a run went on by direct minimisation, and any error from FEXCP is that first try's.", "known_errors": "Against measurements, this study's HSE06 values (r²SCAN's at metals) were off on average by 0.32 eV (28.4%) in 55 shifts of atoms at interfaces or defects (with the right sign in 50 of the 51 of 0.3 eV or more), 0.33 eV (12.1%) in 16 shifts between layers (with the right sign in 16 of the 16 of 0.3 eV or more) and 0.42 eV (42% of a typical shift of 1 eV) in 38 lines counted from another element's or from a metal's Fermi level. Our marks are 25% with nine right signs in ten for each of the first two groups, and 0.5 eV for the third. By those, the first misses. Without GeO₂'s values, whose miss led us to change Ge's PAW file, the first group was 0.29 eV (26.6%) off, and the first misses. 49 more measured values have no calculated one. A measured peak's assignment to a bonding is itself often inferred, and some were measured on another shell, as Ga's and Ge's 3d. Of the shifts in the first two groups, Ga's 6 were 0.39 eV (55%) off, too small; O's 12 were 0.50 eV (32.1%) off. As a test of the frozen core, HSE06's shifts between gas molecules were set against all-electron ΔSCF in PySCF: Ga 2p was, on average over 2 shifts, 0.08 eV (5%) too large; O 1s was, on average over 15 shifts, 0.02 eV (1%) off. In r²SCAN, a cell of twice the area moved six shifts in three clean stacks by up to 0.04 eV (4% of a shift of 1 eV), and a 4 × 4 mesh of k-points by up to 0.01. A shift between two layers includes this model's interface dipole. Its error can only be judged from the band offsets, which have the functional's own error too. Over this study's defects the size checks average 0.02, 0.03 and 0.07 eV at charges 0, ±1 and ±2 (about 9, 3 and 6% of the initial-state changes), though far-reaching forms have none. At ±3 and ±4, where few have one, the correction for the defect's images averages 0.4 eV (25%). No higher charge has one, so those are the least sure. ", "notes": ["With the defect in charge +3, a neighbouring O has moved into the vacant site; O210 lies 2.9 Å from its own site in the clean stack; O210 has moved onto the site of N24; the stack's own bond Ga10–H163 has broken.", "With the defect in charge +1, a neighbouring O has moved into the vacant site; O210 lies 3.0 Å from its own site in the clean stack; O210 has moved onto the site of N24.", "No value is given where a run didn't converge or gave no result. That is so in HSE06 for Ga6 in charge +3.", "No value is given where the hole pulls an empty level under the filled ones, and draws electrons into it, which sudden photoemission need not do. That is so in r²SCAN and PBEsol for Ga6 in charge +3."], "conventions": "A shift is positive where the binding energy is higher, and counts from a layer's mean line in the clean stack: Ga 2p from that of the GaN and O 1s from that of the amorphous SiO₂. A mean line is that of the layer's regular inner atoms, with their mean initial state and the mean screening of up to three of them. A shift's initial-state part is that of the core's Kohn–Sham level in the ground state, and its final-state part is the rest, which comes from how the hole is screened. Each binding energy is calculated as a difference from the same line in a gas, and put on an absolute scale by the measured O 1s at 539.9 eV in H₂O (as given in Huang, J. Chem. Theory Comput., 20, 7990, 2024). A shift uses no measured value. The valence edge of GaN is its bulk's, at the layer's middle in the clean stack, in each functional's own bands, and a crystal's includes spin–orbit coupling. Its distance from this cell's last filled level is our DFT code's, with r²SCAN's for PBEsol. A measurement from the Fermi level is higher by that level's height over the edge. An IAO charge is an atom's charge in our DFT code's intrinsic atomic orbitals, in HSE06, without the hole. Atoms keep their numbers in the clean stack. A depth counts from the plane that divides two layers, which an interface's own atoms can lie on either side of. Both interfaces are GaN(1-100) under SiO₂. Added atoms follow the last. A change is an atom's binding energy with the defect, less its own in the clean stack. Places in Å count from the defect's centre, with z across the layers. A size check is what a cell of twice the area, relaxed again, would add to a line's initial-state part, going by the potential at that atom in our DFT code's HSE06. The values don't include it.", "mean_lines_of_the_clean_stack": [{"line": "Ga 2p", "layer": "GaN", "inner_atoms": 48, "of_which_a_hole_counts_in_the_mean": 1, "shift_eV": "the zero", "Ga 2p binding energy from the valence edge of GaN, less that of gaseous GaCl₃ from the vacuum, eV": {"HSE06": -11.11, "r²SCAN": -10.53, "PBEsol": -10.19}, "standard_deviation_of_their_initial_state_shifts_in_PBEsol_eV": 0.05, "slope_of_the_layer's_initial_state_shifts_along_z_in_PBEsol_eV_per_nm": 0.0, "part of the line that is screening by the other layers, in the continuum model, eV": 0.05}, {"line": "O 1s", "layer": "amorphous SiO₂", "inner_atoms": 36, "of_which_a_hole_counts_in_the_mean": 3, "shift_eV": "the zero", "O 1s binding energy from the valence edge of GaN, eV": {"HSE06": 529.73, "r²SCAN": 530.36, "PBEsol": 530.69}, "standard_deviation_of_their_initial_state_shifts_in_PBEsol_eV": 0.16, "slope_of_the_layer's_initial_state_shifts_along_z_in_PBEsol_eV_per_nm": 0.37, "part of the line that is screening by the other layers, in the continuum model, eV": -0.13}], "the_same_atoms_in_the_clean_stack": [{"atom": "Ga6", "place": "0.9 Å into the GaN from interface 2", "bonds_angstrom": {"O210": 1.785, "N24": 1.912, "N30": 1.924, "N8": 1.929}, "iao_charge": 0.93, "Ga 2p shift, eV": {"HSE06": -0.14, "r²SCAN": -0.12, "PBEsol": -0.12}, "parts_of_PBEsol's_shift_eV": {"initial_state": -0.41, "final_state": 0.29}}, {"atom": "O210", "place": "0.6 Å into the amorphous SiO₂ from interface 2", "bonds_angstrom": {"Si197": 1.578, "Ga6": 1.785}, "bond_angles_degrees": [123], "iao_charge": -0.87, "O 1s shift, eV": {"HSE06": -1.71, "r²SCAN": -1.73, "PBEsol": -1.68}, "parts_of_PBEsol's_shift_eV": {"initial_state": -0.71, "final_state": -0.97}}, {"atom": "Ga5", "place": "0.8 Å into the GaN from interface 2", "bonds_angstrom": {"O206": 1.793, "N23": 1.946, "N24": 1.954, "N7": 1.965}, "iao_charge": 0.96, "Ga 2p shift, eV": {"HSE06": 0.15, "r²SCAN": 0.15, "PBEsol": 0.14}, "parts_of_PBEsol's_shift_eV": {"initial_state": -0.21, "final_state": 0.35}}], "with_the_defect": [{"charge": "+3", "net_spin_moment_mu_B": 0, "Fermi levels at which our DFT code's HSE06 has it lowest of the charges that stayed at the defect, in eV over the valence edge of GaN where that layer comes nearest, in a gap of 3.21 eV": [0.0, 1.1], "place": "1.8 Å into the GaN from interface 2", "new_bonds_angstrom": {"Ga5–O210": 2.22, "Ga22–O210": 1.99, "Ga41–O210": 2.0, "H163–Si197": 1.54}, "broken_bonds_angstrom": {"Ga10–H163": 2.05, "Si197–O210": 4.08}, "atoms_with_a_hole": [{"atom": "Ga6", "which": "1.9 Å from the defect's centre", "place": "1.1 Å into the GaN from interface 2", "bonds_angstrom": {"N30": 1.831, "N8": 1.849, "O210": 1.861}, "bond_angles_degrees": [111, 116, 120], "iao_charge": 1.04}, {"atom": "O210", "which": "0.1 Å from the defect's centre", "place": "1.8 Å into the GaN from interface 2", "bonds_angstrom": {"Ga6": 1.861, "Ga22": 1.988, "Ga41": 2.004, "Ga5": 2.222}, "iao_charge": -0.71, "O 1s shift, eV": {"HSE06": 1.93, "r²SCAN": 1.74, "PBEsol": 1.57}, "parts_of_PBEsol's_shift_eV": {"initial_state": 3.71, "final_state": -2.14}, "change_eV": {"HSE06": 3.64, "r²SCAN": 3.47, "PBEsol": 3.26}, "parts_of_PBEsol's_change_eV": {"initial_state": 4.42, "final_state": -1.16}}, {"atom": "Ga5", "which": "2.2 Å from the defect's centre", "place": "0.7 Å into the GaN from interface 2", "bonds_angstrom": {"O206": 1.789, "N23": 1.886, "N7": 1.911, "O210": 2.222}, "iao_charge": 1.03, "Ga 2p shift, eV": {"HSE06": 2.63, "r²SCAN": 2.51, "PBEsol": 2.35}, "parts_of_PBEsol's_shift_eV": {"initial_state": 2.0, "final_state": 0.35}, "change_eV": {"HSE06": 2.47, "r²SCAN": 2.37, "PBEsol": 2.21}, "parts_of_PBEsol's_change_eV": {"initial_state": 2.21, "final_state": 0.0}}], "near_atoms_angstrom": {"O210": [0.07, -0.02, -0.02], "Ga6": [1.65, 0.59, -0.78], "Ga41": [0.04, 0.67, 1.86], "Ga22": [0.02, -2.01, -0.02], "Ga5": [-1.65, 0.76, -1.18], "O206": [-0.89, -0.22, -2.46], "N55": [-1.57, 0.0, 2.58], "N56": [1.67, -0.01, 2.56], "N43": [0.04, 2.59, 1.64], "N8": [1.58, 2.41, -1.11], "N23": [-3.1, 0.06, -0.2], "N11": [-1.48, -2.54, -1.05], "N47": [0.04, -2.6, 1.75], "N12": [1.57, -2.61, -0.97], "Ga26": [0.02, 3.22, -0.16], "N30": [3.27, -0.06, -0.22], "N7": [-1.54, 2.67, -1.21]}, "PBEsol's initial-state changes of the near atoms' lines, with no hole, eV": {"O210 1s": 4.42, "Ga6 2p": 3.2, "Ga41 2p": 1.73, "Ga22 2p": 1.91, "Ga5 2p": 2.21, "O206 1s": 2.34, "N55 1s": 1.27, "N56 1s": 1.32, "N43 1s": 1.31, "N8 1s": 1.77, "N23 1s": 1.52, "N11 1s": 1.57, "N47 1s": 1.35, "N12 1s": 2.06, "Ga26 2p": 1.41, "N30 1s": 2.02, "N7 1s": 1.51}}, {"charge": "+1", "net_spin_moment_mu_B": 0, "Fermi levels at which our DFT code's HSE06 has it lowest of the charges that stayed at the defect, in eV over the valence edge of GaN where that layer comes nearest, in a gap of 3.21 eV": [1.11, 3.21], "place": "1.8 Å into the GaN from interface 2", "new_bonds_angstrom": {"Ga5–O210": 2.05, "Ga6–Si197": 2.39, "Ga22–O210": 2.0, "Ga41–O210": 1.92}, "broken_bonds_angstrom": {"Si197–O210": 3.32}, "atoms_with_a_hole": [{"atom": "Ga6", "which": "2.1 Å from the defect's centre", "place": "0.6 Å into the GaN from interface 2", "bonds_angstrom": {"N8": 1.962, "N30": 1.962, "O210": 2.083, "Si197": 2.387}, "iao_charge": 0.56, "Ga 2p shift, eV": {"HSE06": 0.82, "r²SCAN": 0.78, "PBEsol": 0.73}, "parts_of_PBEsol's_shift_eV": {"initial_state": 0.71, "final_state": 0.02}, "change_eV": {"HSE06": 0.96, "r²SCAN": 0.9, "PBEsol": 0.85}, "parts_of_PBEsol's_change_eV": {"initial_state": 1.12, "final_state": -0.27}, "size_check_eV": -0.01}, {"atom": "O210", "which": "0.0 Å from the defect's centre", "place": "1.8 Å into the GaN from interface 2", "bonds_angstrom": {"Ga41": 1.923, "Ga22": 1.998, "Ga5": 2.048, "Ga6": 2.083}, "iao_charge": -0.72, "O 1s shift, eV": {"HSE06": 0.39, "r²SCAN": 0.31, "PBEsol": 0.26}, "parts_of_PBEsol's_shift_eV": {"initial_state": 2.29, "final_state": -2.03}, "change_eV": {"HSE06": 2.1, "r²SCAN": 2.04, "PBEsol": 1.95}, "parts_of_PBEsol's_change_eV": {"initial_state": 3.0, "final_state": -1.05}, "size_check_eV": -0.01}, {"atom": "Ga5", "which": "2.1 Å from the defect's centre", "place": "0.8 Å into the GaN from interface 2", "bonds_angstrom": {"O206": 1.771, "N23": 1.898, "N7": 1.919, "O210": 2.048}, "iao_charge": 1.01, "Ga 2p shift, eV": {"HSE06": 1.26, "r²SCAN": 1.22, "PBEsol": 1.14}, "parts_of_PBEsol's_shift_eV": {"initial_state": 0.73, "final_state": 0.41}, "change_eV": {"HSE06": 1.11, "r²SCAN": 1.07, "PBEsol": 1.0}, "parts_of_PBEsol's_change_eV": {"initial_state": 0.94, "final_state": 0.06}, "size_check_eV": -0.01}], "near_atoms_angstrom": {"O210": [-0.02, -0.01, 0.01], "Ga41": [0.05, 0.67, 1.8], "Ga22": [0.04, -2.01, 0.02], "Ga5": [-1.61, 0.75, -1.03], "Ga6": [1.65, 0.35, -1.19], "O206": [-1.2, -0.13, -2.51], "N55": [-1.56, 0.0, 2.6], "N8": [1.59, 2.31, -1.14], "N43": [0.05, 2.59, 1.63], "N56": [1.66, -0.02, 2.58], "N11": [-1.48, -2.52, -1.02], "N23": [-3.12, 0.04, -0.13], "N12": [1.6, -2.56, -0.91], "N47": [0.04, -2.61, 1.78], "Ga26": [0.09, 3.22, -0.19], "N30": [3.28, -0.04, -0.17], "N7": [-1.54, 2.67, -1.18]}, "PBEsol's initial-state changes of the near atoms' lines, with no hole, eV": {"O210 1s": 3.0, "Ga41 2p": 0.76, "Ga22 2p": 0.87, "Ga5 2p": 0.94, "Ga6 2p": 1.12, "O206 1s": 0.94, "N55 1s": 0.49, "N8 1s": 0.5, "N43 1s": 0.5, "N56 1s": 0.48, "N11 1s": 0.68, "N23 1s": 0.57, "N12 1s": 0.61, "N47 1s": 0.52, "Ga26 2p": 0.48, "N30 1s": 0.42, "N7 1s": 0.56}}], "agreement_of_the_functionals_on_the_changes": {"margin": 0.1, "all methods": {"on_each_atom's_sign": {"agree": 5, "disagree": 0}, "on_each_pair's_order": {"agree": 10, "disagree": 0}}, "r²SCAN against HSE06": {"on_each_atom's_sign": {"agree": 5, "disagree": 0}, "on_each_pair's_order": {"agree": 10, "disagree": 0}, "mean_difference": -0.086, "mean_absolute_difference_as_percent_of_the_mean_size": 4.2, "mean_absolute_difference_in_changes_between_atoms_as_percent_of_their_mean_size": 4.5}, "PBEsol against HSE06": {"on_each_atom's_sign": {"agree": 5, "disagree": 0}, "on_each_pair's_order": {"agree": 10, "disagree": 0}, "mean_difference": -0.202, "mean_absolute_difference_as_percent_of_the_mean_size": 9.8, "mean_absolute_difference_in_changes_between_atoms_as_percent_of_their_mean_size": 10.3}}, "median minutes for one hole on 32 CPUs, with each functional starting from the last one's orbitals": {"PBEsol": 6.7, "r²SCAN": 7.4, "HSE06": 59.0}, "run_times": ["single points of the ground state in VASP, in PBEsol, then r²SCAN, then HSE06, 3 runs (268 to 269 atoms): 3,585 to 4,757 s each on 32 vCPUs (AMD EPYC, Intel Xeon).", "single points with a core hole in VASP, in PBEsol, then r²SCAN, then HSE06, 13 runs (268 to 269 atoms): 3,252 to 35,307 s each on 32 vCPUs (AMD EPYC, Intel Xeon).", "single points with a core hole in VASP, in PBEsol, then r²SCAN (268 atoms): 3,377 s on 32 vCPUs (AMD EPYC)."]}